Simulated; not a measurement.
{"formula": "Ba2AgIn3", "space_group": "Cm", "property": "electric field gradients and quadrupole couplings", "method": {"name": "r²SCAN", "program": "dft", "known_error": "In our tests on 74 crystals, none a known magnet or with a U, 83 quadrupole couplings lay typically 10% from the measured ones, but small ones can be far off, and in four salts with nearly degenerate d orbitals Fe's Mössbauer splittings were mostly 1.6 to 3 times too large."}, "notes": ["The gradients are for atoms at rest. Vzz is the tensor's principal value of largest size. A coupling is the size of eQVzz/h, for the isotope's tabulated quadrupole moment Q (Stone, IAEA, INDC(NDS)-0833, 2021). A site's number counts its element's sites in the structure's order.", "Spin–orbit coupling is left out, which can move the gradients at and beside In. In our tests it moved some heavy elements' by next to nothing, and Bi's in Bi₂Se₃ by over half.", "The gradients are those of the magnetic state, whose order, uneven filling of the orbitals or slight distortion can give a site a gradient or an asymmetry that the structure's symmetry forbids. Where it makes a site's atoms differ, the largest is given. An NQR line leaves out the hyperfine field of that order, which would split it."], "caution": "Some of these results are doubtful; see the notes after them.", "structure": {"cell": {"a": 12, "b": 5.118, "c": 8.471, "beta": 132.93}, "sites": [["Ba", "2a", 0, 0, 0], ["Ba", "2a", 0.0942, 0, 0.6003], ["Ag", "2a", 0.3826, 0, 0.5792], ["In", "2a", 0.3874, 0, 0.2008], ["In", "2a", 0.7058, 0, 0.0212], ["In", "2a", 0.7192, 0, 0.4045]], "relaxed_in": "r²SCAN", "starting_structure": "a calculated one from the Alexandria database"}, "values": {"sites": {"Ba1": {"Vzz_1e21_V_per_m2": 4.16, "asymmetry": 0.38, "isotope": "137Ba", "quadrupole_coupling_size_MHz": 23.7, "highest_NQR_line_MHz": 12.1}, "Ba2": {"Vzz_1e21_V_per_m2": 3.68, "asymmetry": 0.29, "isotope": "137Ba", "quadrupole_coupling_size_MHz": 21.0, "highest_NQR_line_MHz": 10.6}, "Ag": {"Vzz_1e21_V_per_m2": 7.3, "asymmetry": 0.0}, "In1": {"Vzz_1e21_V_per_m2": 9.12, "asymmetry": 0.08, "Vzz_axis": "towards a neighbouring Ag", "isotope": "115In", "quadrupole_coupling_size_MHz": 170, "highest_NQR_line_MHz": 28.4}, "In2": {"Vzz_1e21_V_per_m2": -2.4, "asymmetry": 0.33, "Vzz_axis": "at 58° to its shortest bond (to In)", "isotope": "115In", "quadrupole_coupling_size_MHz": 44.9, "highest_NQR_line_MHz": 7.41}, "In3": {"Vzz_1e21_V_per_m2": 5.93, "asymmetry": 0.8, "Vzz_axis": "at 75° to its shortest bond (to Ag)", "isotope": "115In", "quadrupole_coupling_size_MHz": 111, "highest_NQR_line_MHz": 17.5}}}, "ground_state": {"method": "r²SCAN", "program": "dft", "energy_above_hull_meV_per_atom": 32, "magnetic_order": "ferromagnetic", "kind_of_order_is_decided_in_this_method": false}, "notes_on_the_results": {"notes": ["By Löwdin's projections, In1's p orbital along the axis of Vzz holds 0.67 electrons, and the two across it 0.72 each on average; In2's p orbital along the axis of Vzz holds 0.80 electrons, and the two across it 0.71 each on average; In3's p orbital along the axis of Vzz holds 0.65 electrons, and the two across it 0.79 each on average. These counts move charge from anions to cations, so they compare only between sites with like neighbours, and to about 0.03 electron. In our tests an imbalance of under 0.2 electron followed the gradient poorly.", "At Ba1, Ba2 and Ag, a coarser mesh of k-points may change the gradient by up to a quarter, or by 0.04 × 10²¹ V/m² where it is small.", "The remaining notes are on the crystal's structure and ground state.", "The magnetic order is undecided, since a rougher run with opposed spins, which are slight within the atomic spheres, ended near or below parallel spins and wasn't followed up. DFT often gives a metal weak moments that the real one lacks, so this one's may not be real."]}, "run_times": {"this_property": ["r²SCAN single point with electric field gradients, 2 runs (6 atoms, spin-polarised): 1.9 min (1,080 k-points) and 3.7 min (2,304 k-points) on 16 vCPUs (AMD EPYC).", "r²SCAN single point (6 atoms, 500 k-points, spin-polarised): 75 s on 16 vCPUs (AMD EPYC).", "Together these used 1.8 vCPU-hours."]}}